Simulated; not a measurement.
{"formula": "MoO3", "space_group": "Pnma", "property": "dielectric response", "method": {"name": "r²SCAN perturbation theory for the field, and r²SCAN+rVV10 finite displacements for the vibrations, at 0 K", "program": "dft", "known_error": "In our tests against measurements, in r²SCAN, electronic permittivities over 5, in transition metals' compounds, were typically 16% too high (12 crystals), and static ones under 20 in those compounds were 13% off (10, mostly measured at room temperature)."}, "notes": ["The indices and the reflectance, at normal incidence, hold well below the gap and above the vibrations, and the polarisability is by Clausius and Mossotti's relation. A single permittivity is a mean over directions, and the single index and the reflectance follow from the mean electronic permittivity. The principal indices are listed lowest first, and the birefringence is their spread.", "Tensors have x along a and y in the plane of a and b, and a Born tensor is that of the atom at its site's listed position, with a row for each direction of the field. An element's sites are numbered in the structure's order.", "The listed frequencies are harmonic, at Γ and transverse, with each degenerate set given once. Stability away from Γ wasn't calculated.", "The remaining notes are on the crystal's structure and ground state.", "A real form can lie above another if it is made at high pressure or temperature. DFT can also misrank two forms, as r²SCAN puts rutile above anatase, and hcp Co above bcc.", "The gap in r²SCAN+rVV10 is typically 20 to 30% too narrow, by our tests."], "caution": "The crystal's structure or ground state is in some doubt; see the notes after the results.", "values": {"static_permittivity": 15.5, "electronic_permittivity": 5.06, "ionic_permittivity": 10.5, "refractive_index": 2.25, "principal_refractive_indices": [2.037, 2.294, 2.405], "birefringence": 0.368, "reflectance_below_the_gap": 0.148, "electronic_polarisability_Å3_per_formula_unit": 6.79, "static_permittivity_tensor": [[6.61, 0, 0], [0, 29.0, 0], [0, 0, 11.0]], "electronic_permittivity_tensor": [[4.15, 0, 0], [0, 5.78, 0], [0, 0, 5.26]], "born_charges_e": [{"site": "Mo", "mean": 6.37, "tensor": [[4.76, 0, -0.57], [0, 7.64, 0], [-0.29, 0, 6.7]]}, {"site": "O1", "mean": -2.24, "tensor": [[-0.71, 0, 0.48], [0, -1.15, 0], [0.32, 0, -4.86]]}, {"site": "O2", "mean": -1.2, "tensor": [[-2.35, 0, 0.33], [0, -0.59, 0], [0.39, 0, -0.65]]}, {"site": "O3", "mean": -2.92, "tensor": [[-1.7, 0, 0.21], [0, -5.9, 0], [0.35, 0, -1.18]]}], "infrared_active_frequencies_cm-1": [51, 60, 193, 234, 254, 272, 335, 345, 361, 366, 427, 486, 534, 781, 788, 1003, 1050], "permittivity_that_each_adds": [0.02, 0.0, 0.57, 0.01, 5.01, 0.01, 0.43, 0.19, 0.38, 0.0, 0.43, 0.21, 2.15, 0.04, 0.88, 0.15, 0.0], "other_optical_frequencies_cm-1": [55, 78, 98, 108, 126, 145, 151, 205, 221, 229, 251, 260, 273, 289, 294, 334, 338, 354, 374, 466, 468, 535, 644, 644, 786, 788, 1047, 1058], "highest_polar_longitudinal_frequency_cm-1": 1061}, "measured": ["The measured highest Raman-active phonon that isn't an LO mode is 996 cm⁻¹, by Raman spectroscopy, on flakes (Sakib et al., arXiv:2309.05574, 2023).", "The measured refractive index is 1.99, for light polarised along a, at 900 nm, by spectroscopic ellipsometry (quoted by Debnath and Saha, RSC Advances, 2026). In this crystal's measurements the axes have been renamed where needed, so that a, b and c should be those of about 13.86, 3.70 and 3.96 Å. The papers and the calculated cell may name them otherwise.", "A measured frequency includes anharmonicity, which a harmonic one leaves out, and a mode that the measurement doesn't see can lie higher.", "An index that is measured with visible or near-infrared light lies above its long-wavelength limit, and the more so the nearer the light is to the gap.", "Measured: electronic permittivity 5.31.", "Measured: electronic permittivity 5.7.", "Measured: highest zone-centre phonon 992 cm⁻¹ (alpha, orthorhombic layered, 300 K, micro-Raman).", "Measured: highest zone-centre phonon 996 cm⁻¹ (298 K, b_u Mo-O stretch, infrared).", "Measured: refractive index 2.3.", "Measured: static permittivity 35 (298 K).", "Measured: static permittivity 17 (at 1 kHz)."], "structure": {"cell": {"a": 13.766, "b": 3.677, "c": 3.907}, "sites": [["Mo", "4c", 0.105, 0.25, 0.0779], ["O", "4c", 0.0889, 0.25, 0.5205], ["O", "4c", 0.2256, 0.25, 0.0345], ["O", "4c", 0.4338, 0.25, 0.4999]], "relaxed_in": "r²SCAN+rVV10", "starting_structure": "a measured one from the Crystallography Open Database"}, "ground_state": {"method": "r²SCAN+rVV10", "program": "dft", "energy_above_hull_meV_per_atom": 24, "magnetic_order": "none"}, "notes_on_the_results": {"notes": ["Light that passes straight through the layers has indices of 2.294 and 2.405, which differ by 0.111.", "Of the 10.5 that the ions add to the mean permittivity, 5.01 comes from the vibration at 254 cm⁻¹ (kinetic energy 71% O and 29% Mo), 2.15 from that at 534 cm⁻¹ (96% O) and 0.88 from that at 788 cm⁻¹ (90% O). The lowest vibration that adds 0.1 or more is at 193 cm⁻¹ (100% O), and adds 0.57. The polar vibrations' mean frequency, weighted by what each adds and taken over inverse squares, is 303 cm⁻¹. That leaves out those under 193 cm⁻¹, which together add only 0.02.", "The lowest optical vibration's kinetic energy is 67% Mo and 33% O, and the highest one's 85% O and 15% Mo.", "The structure's symmetry forbids piezoelectricity.", "The remaining notes are on the crystal's structure and ground state.", "The crystal lies 24 meV per atom above another structure of this formula, in space group P2_1/c."]}, "run_times": {"this_property": ["r²SCAN+rVV10 finite-difference Γ-point phonons with their ground state (16 atoms, 50 k-points): 2.6 min on 16 vCPUs (AMD EPYC).", "r²SCAN DFPT permittivity and Born charges with their ground state (16 atoms, 50 k-points, 144-point k-mesh for the field's response in a reduced basis): 2.3 min on 16 vCPUs (AMD EPYC).", "Together these used 78 vCPU-minutes."]}}